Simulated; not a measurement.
{"formula": "La3Co2Sn3", "space_group": "C2/m", "property": "Bader charges", "method": {"name": "r²SCAN, with Bader's analysis of the density", "program": "our DFT code", "known_error": "In our tests on over 100 crystals, our DFT code's and VASP's mean charges of an element differed by 0.01 e in the median, and by about 0.3 e at most, in perchlorates, where our DFT code's match a calculation with all the electrons."}, "notes": ["Sites are numbered by element in the order of the structure's list, and are given only where an element's atoms differ by 0.05 e or more.", "A Bader charge is not an oxidation state: in a salt it's usually smaller, and in an alloy it also counts how the atoms share the space.", "Our own script averages the atoms' charges, and gives any maximum of the density on a bond between two like atoms of a non-metal or metalloid to those atoms.", "Electrons between the atoms, as in an electride, count as an atom's unless the density has a maximum there.", "The values leave out spin–orbit coupling.", "The remaining notes are on the crystal's structure and ground state.", "r²SCAN puts the magnetic metals Cr, Fe and Co too low in energy beside many of their compounds, so one that has been made can seem unstable, most of all where that element is among its competing phases."], "caution": "The crystal's structure or ground state is in some doubt; see the notes after the results.", "values": {"mean_charges_e": {"La": 1.28, "Co": -0.72, "Sn": -0.8}, "charges_of_unlike_sites_e": {"La1": 1.37, "La2": 1.24, "Sn1": -1.09, "Sn2": -0.66}, "mean_basin_volumes_Å3": {"La": 23.8, "Co": 17.1, "Sn": 30.9}}, "structure": {"cell": {"a": 17.08, "b": 4.573, "c": 5.138, "beta": 98.53}, "sites": [["La", "2a", 0, 0, 0], ["La", "4i", 0.1685, 0, 0.578], ["Co", "4i", 0.2131, 0, 0.1], ["Sn", "2d", 0, 0.5, 0.5], ["Sn", "4i", 0.3548, 0, 0.9479]], "relaxed_in": "r²SCAN", "starting_structure": "a calculated one from the Alexandria database"}, "ground_state": {"method": "r²SCAN", "program": "our DFT code", "energy_above_hull_meV_per_atom": 160, "magnetic_order": "antiferromagnetic", "kind_of_order_is_decided_in_this_method": false}, "notes_on_the_results": {"notes": ["The remaining notes are on the crystal's structure and ground state.", "The magnetic order is undecided, since the lowest states are too close to rank with confidence. DFT often gives a metal weak moments that the real one lacks, so this one's may not be real."]}, "run_times": {"this_property": ["Our DFT code, r²SCAN single point with Bader charges (16 atoms, 240 k-points, spin-polarised): 1.8 min on 16 vCPUs (AMD EPYC)."]}}